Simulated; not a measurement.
{"formula": "MgGeAs2", "space_group": "I-42d", "property": "point defect", "of": {"defect": "Li on Mg's site"}, "method": {"name": "HSE06 supercell at one k-point, with the atoms relaxed from where r²SCAN left them after a search in PBEsol, and corrected for its size, with r²SCAN's changes of energy in a larger supercell of 96 atoms", "program": "VASP 6.6.1, with our DFT code for the band gap and the permittivities, and pydefect 0.10.1 for the correction", "known_error": "Only two deep acceptors' levels were checked, which were 0.06 and 0.13 eV deeper than measured; those tests had no larger supercell and no relaxation in the hybrid."}, "notes": ["Charges from +1 to −1 were calculated, in a supercell of 48 atoms whose images lie 10.9 Å apart. There, at one mean-value k-point, away from Γ, VASP relaxed seven defect structures with PBEsol, and then, with r²SCAN, the best at each charge that the defect held. A relaxation stops, often at its first step in the second functional, once it is predicted to gain under 4 meV more in the first or 8 meV in the second, and that gain is counted. One that runs out of steps may have up to 50 meV left. The size correction (after Kumagai and Oba) uses a static permittivity of 11.9 to 12.5 by axis.", "Only the nearest neighbours are listed, so longer bonds may be left out.", "The remaining notes are on the crystal's structure and ground state.", "The gap in r²SCAN is typically 20 to 30% too narrow, by our tests."], "caution": "Some of these results are doubtful; see the notes after them.", "values": {"host_band_gap_eV": 1.53, "stable_charges": [0, -1], "transition_levels": [{"charges": "0/-1", "above_valence_band_eV": null, "below_conduction_band_eV": null}]}, "structure": {"cell": {"a": 5.962, "c": 11.097}, "sites": [["Mg", "4a", 0, 0, 0], ["Ge", "4b", 0, 0, 0.5], ["As", "8d", 0.2752, 0.25, 0.125]], "relaxed_in": "r²SCAN", "starting_structure": "a calculated one from the Materials Project"}, "ground_state": {"method": "r²SCAN", "program": "our DFT code", "energy_above_hull_meV_per_atom": 8, "magnetic_order": "none"}, "notes_on_the_results": {"notes": ["VASP then relaxed the perfect cell and three of the defect's structures in HSE06, on the same lattice. The perfect cell's atoms moved by up to 0.02 Å, which gained 0.01 eV, and the defect's structures were given the same moves beforehand. The valence-band top is the perfect cell's highest level, moved by r²SCAN's step from its k-point to the true top. The gap of 1.53 eV is HSE06's by our DFT code on r²SCAN's structure, plus the 0.02 eV by which relaxing widened it at the cell's k-point.", "A carrier is widely spread in the hybrid. In so small a cell its exchange with itself and the size correction then make its level too deep, so that isn't settled. In our tests such acceptors came out 0.15 to 0.35 eV deeper than measured.", "With r²SCAN, VASP also relaxed the states that are stable or nearly so in a larger supercell, of 96 atoms whose images lie 13.8 Å apart, and corrected them likewise. That changed their energies by −0.02 eV at 0 and −0.01 eV at −1. HSE06 wasn't run in that cell, and its energies at those charges are given the same changes.", "As the Fermi level rises through the gap, the defect's charge goes from 0 to −1. (0/−1) isn't settled, and came out 0.11 eV above the valence-band top and 1.42 eV below the conduction-band bottom. No positive state was found to be stable in the gap (though the crossing (+1/0) lies only 0.28 eV inside the valence band).", "Counting from the valence-band top, the study from r²SCAN's energies, in HSE06's gap of 1.51 eV on r²SCAN's structure, has (0/−1) shallow, about 0.03 eV from the valence-band top by a hydrogen-like model.", "At a charge of −1, it has 4 As at 2.53 Å, where Mg had 4 As at 2.62 Å. At a charge of 0, with one unpaired electron and 44% of the atoms' spin on two As, it has 4 As at 2.51 to 2.61 Å, where Mg had 4 As at 2.62 Å.", "The defect's own relaxation in HSE06 gained 0.02 eV at +1, 0.02 eV at 0 and 0.01 eV at −1. At a charge of 0 a carrier has a wide orbital, which in so small a cell gains up to 0.11 eV too much by exchange with itself, so it may be bound that much less."]}, "run_times": {"this_property": ["Our DFT code, r²SCAN single point (8 atoms, 75 k-points): 8 s on 4 vCPUs (AMD EPYC).", "Our DFT code, HSE06 single point with band energies (8 atoms, 75 k-points, bands at 5 k-points): 66 s on 16 vCPUs (AMD EPYC).", "Our DFT code, r²SCAN single point with band energies (8 atoms, 5×5×5 k-mesh, bands at 4 k-points): 11 s on 4 vCPUs (AMD EPYC).", "Our DFT code, r²SCAN DFPT Γ-point phonons, permittivity and Born charges with their ground state (8 atoms, 147 k-points, 8×8×8 k-mesh for the density and further k-points of its own for the field's response): 7.6 min on 4 vCPUs (Intel Xeon Platinum 8259CL).", "pydefect, finite-size charge corrections, 10 runs: 2 to 3 s each on 4 vCPUs, summing to 25 s.", "Its runs, timed or not, include those on the perfect crystal, and the semilocal search for the defect's structures."]}}